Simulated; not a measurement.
{"formula": "GaVO3", "space_group": "Pnma", "property": "phonon spectrum", "method": {"name": "harmonic phonons by finite displacements in r²SCAN+U", "program": "Our DFT code for the forces and phonopy 4.13 for the interpolation, with our own scripts for the force constants and sums", "known_error": "In our tests of r²SCAN, 11 of 136 crystals with a measured structure had an imaginary mode, and in 7 crystals whose lowest mode was at 20i to 73i cm⁻¹, VASP's lay within 9 cm⁻¹ of it."}, "notes": ["The force constants are from frozen waves at 8 distinct wavevectors, on a superlattice that is at least 10 Å across.", "The LO–TO splitting is from Born charges and ε∞ found by perturbation theory in our DFT code with PBEsol+U, on the crystal as relaxed in PBEsol+U, with a U of 2.4 eV on V, so the longitudinal modes and the highest frequency are less sure than the rest.", "The optical frequencies at Γ are without the shift of the longitudinal modes.", "The zone's boundary is listed only where a wave doubles the cell.", "The dispersion's lines are in the reciprocal axes of the conventional cell, and run from Γ up to the wave that doubles the primitive cell. A point with * is interpolated, which is least sure for the lowest branches, and can make a real mode imaginary. At ζ = 0 the longitudinal modes have their shift for that direction.", "A negative frequency is an imaginary one.", "Wavevectors q are in the reciprocal axes of the conventional cell.", "The remaining notes are on the crystal's structure and ground state.", "In our tests on oxides, the gap in r²SCAN with a U missed measured ones by 0.5 eV on average, and was about as often too wide as too narrow.", "r²SCAN+U can choose the wrong magnetic order, or give one to a crystal that really has none."], "caution": "Some of these results are doubtful; see the notes after them.", "structure": {"cell": {"a": 5.067, "b": 7.767, "c": 5.053}, "sites": [["Ga", "4c", 0.0117, 0.25, 0.4839], ["V", "4a", 0, 0, 0], ["O", "4c", 0.3758, 0.25, 0.3719], ["O", "8d", 0.1701, 0.5742, 0.3421]], "relaxed_in": "r²SCAN+U (U = 1 eV on V)", "starting_structure": "a calculated one from the Alexandria database"}, "values": {"has_imaginary_modes": true, "most_imaginary_frequency_cm-1": -33, "most_imaginary_at": "Γ", "highest_frequency_cm-1": 735, "optical_frequencies_at_gamma_cm-1": [-33, 109, 124, 147, 158, 161, 168, 175, 176, 215, 222, 230, 232, 237, 249, 254, 274, 283, 305, 322, 329, 334, 346, 347, 359, 374, 393, 401, 415, 416, 416, 432, 436, 454, 463, 479, 480, 485, 505, 506, 514, 515, 554, 561, 577, 577, 597, 606, 618, 619, 624, 642, 647, 666, 667, 679, 688], "highest_longitudinal_frequency_at_gamma_cm-1": 735, "frequencies_at_zone_boundary_cm-1": {"q = (1/2, 0, 0)": [23, 23, 103, 103, 141, 141, 145, 145, 182, 182, 185, 185, 211, 211, 257, 257, 274, 274, 278, 278, 298, 298, 298, 298, 324, 324, 343, 343, 360, 360, 400, 400, 444, 444, 446, 446, 456, 456, 461, 461, 512, 512, 528, 528, 537, 537, 590, 590, 603, 603, 604, 604, 619, 619, 661, 661, 667, 667, 715, 715], "q = (1/2, 0, 1/2)": [64, 64, 141, 141, 144, 144, 145, 145, 182, 182, 194, 194, 202, 202, 210, 210, 219, 219, 238, 238, 287, 287, 318, 318, 331, 331, 355, 355, 396, 396, 425, 425, 443, 443, 451, 451, 455, 455, 472, 472, 526, 526, 527, 527, 545, 545, 559, 559, 602, 602, 604, 604, 608, 608, 661, 661, 677, 677, 698, 698], "q = (0, 1/2, 0)": [67, 67, 89, 89, 126, 126, 141, 141, 142, 142, 201, 201, 222, 222, 225, 225, 240, 240, 272, 272, 289, 289, 311, 311, 351, 351, 367, 367, 381, 381, 402, 402, 415, 415, 439, 439, 472, 472, 484, 484, 506, 506, 515, 515, 528, 528, 588, 588, 591, 591, 616, 616, 642, 642, 646, 646, 678, 678, 684, 684], "q = (0, 0, 1/2)": [86, 86, 107, 107, 125, 125, 136, 136, 147, 147, 185, 185, 225, 225, 248, 248, 261, 261, 284, 284, 285, 285, 308, 308, 326, 326, 340, 340, 377, 377, 404, 404, 425, 425, 438, 438, 458, 458, 476, 476, 515, 515, 527, 527, 527, 527, 555, 555, 595, 595, 599, 599, 660, 660, 671, 671, 671, 671, 690, 690], "q = (0, 1/2, 1/2)": [96, 96, 116, 116, 131, 131, 143, 143, 186, 186, 191, 191, 205, 205, 213, 213, 273, 273, 279, 279, 301, 301, 305, 305, 326, 326, 327, 327, 382, 382, 391, 391, 431, 431, 449, 449, 450, 450, 470, 470, 516, 516, 527, 527, 540, 540, 556, 556, 581, 581, 607, 607, 660, 660, 664, 664, 680, 680, 685, 685], "q = (1/2, 1/2, 0)": [106, 106, 106, 106, 133, 133, 133, 133, 173, 173, 173, 173, 233, 233, 233, 233, 286, 286, 286, 286, 308, 308, 308, 308, 322, 322, 322, 322, 385, 385, 385, 385, 437, 437, 437, 437, 462, 462, 462, 462, 516, 516, 516, 516, 568, 568, 568, 568, 600, 600, 600, 600, 636, 636, 636, 636, 698, 698, 698, 698], "q = (1/2, 1/2, 1/2)": [120, 120, 120, 120, 141, 141, 141, 141, 191, 191, 191, 191, 207, 207, 207, 207, 228, 228, 228, 228, 289, 289, 289, 289, 358, 358, 358, 358, 408, 408, 408, 408, 441, 441, 441, 441, 466, 466, 466, 466, 526, 526, 526, 526, 554, 554, 554, 554, 596, 596, 596, 596, 638, 638, 638, 638, 691, 691, 691, 691]}, "dispersion_cm-1": {"(ζ, 0, 0)": {"ζ = 0": [-33, 0, 0, 0, 109, 135, 147, 158, 161, 168, 175, 176, 215, 229, 230, 232, 237, 249, 254, 274, 285, 305, 322, 329, 346, 347, 350, 359, 374, 398, 401, 415, 416, 431, 432, 436, 454, 463, 479, 480, 485, 506, 514, 515, 554, 561, 577, 577, 584, 606, 618, 619, 624, 630, 642, 647, 666, 667, 688, 735], "ζ = 1/4*": [51, 60, 74, 121, 124, 133, 139, 146, 149, 163, 186, 197, 213, 214, 225, 232, 254, 255, 259, 287, 289, 292, 314, 333, 334, 334, 349, 365, 370, 378, 398, 402, 429, 435, 440, 444, 454, 459, 469, 474, 501, 505, 516, 530, 546, 548, 582, 584, 589, 602, 613, 614, 624, 625, 650, 651, 665, 674, 700, 728], "ζ = 1/2": [23, 23, 103, 103, 141, 141, 145, 145, 182, 182, 185, 185, 211, 211, 257, 257, 274, 274, 278, 278, 298, 298, 298, 298, 324, 324, 343, 343, 360, 360, 400, 400, 444, 444, 446, 446, 456, 456, 461, 461, 512, 512, 528, 528, 537, 537, 590, 590, 603, 603, 604, 604, 619, 619, 661, 661, 667, 667, 715, 715]}, "(0, ζ, 0)": {"ζ = 0": [0, 0, 0, 90, 109, 124, 147, 158, 161, 168, 175, 176, 215, 222, 230, 232, 249, 254, 256, 274, 283, 315, 322, 329, 334, 346, 347, 359, 374, 393, 401, 415, 416, 416, 436, 454, 463, 479, 480, 485, 505, 506, 506, 515, 531, 554, 561, 577, 597, 606, 618, 619, 624, 642, 647, 658, 666, 667, 679, 688], "ζ = 1/4*": [36, 45, 67, 90, 119, 129, 129, 144, 160, 164, 186, 187, 221, 223, 226, 228, 241, 262, 263, 263, 280, 313, 314, 317, 345, 348, 356, 363, 376, 389, 402, 410, 415, 416, 432, 455, 461, 478, 482, 485, 504, 507, 509, 519, 525, 541, 575, 580, 595, 602, 615, 618, 631, 643, 647, 654, 666, 677, 681, 687], "ζ = 1/2": [67, 67, 89, 89, 126, 126, 141, 141, 142, 142, 201, 201, 222, 222, 225, 225, 240, 240, 272, 272, 289, 289, 311, 311, 351, 351, 367, 367, 381, 381, 402, 402, 415, 415, 439, 439, 472, 472, 484, 484, 506, 506, 515, 515, 528, 528, 588, 588, 591, 591, 616, 616, 642, 642, 646, 646, 678, 678, 684, 684]}, "(0, 0, ζ)": {"ζ = 0": [-33, 0, 0, 0, 109, 124, 147, 158, 161, 168, 175, 178, 215, 222, 232, 237, 237, 249, 254, 283, 295, 305, 329, 334, 346, 347, 348, 359, 374, 393, 401, 415, 416, 416, 432, 436, 454, 463, 479, 485, 504, 505, 506, 514, 515, 561, 577, 577, 597, 606, 615, 618, 624, 642, 647, 664, 666, 679, 685, 688], "ζ = 1/4*": [63, 63, 69, 105, 115, 123, 143, 143, 156, 158, 168, 181, 209, 229, 230, 246, 251, 253, 258, 288, 291, 301, 324, 325, 329, 331, 352, 363, 371, 380, 404, 410, 424, 429, 430, 434, 457, 460, 466, 496, 499, 509, 514, 517, 525, 540, 569, 574, 592, 601, 603, 607, 649, 650, 660, 669, 669, 674, 688, 689], "ζ = 1/2": [86, 86, 107, 107, 125, 125, 136, 136, 147, 147, 185, 185, 225, 225, 248, 248, 261, 261, 284, 284, 285, 285, 308, 308, 326, 326, 340, 340, 377, 377, 404, 404, 425, 425, 438, 438, 458, 458, 476, 476, 515, 515, 527, 527, 527, 527, 555, 555, 595, 595, 599, 599, 660, 660, 671, 671, 671, 671, 690, 690]}}, "density_of_states": {"bin_width_cm-1": 40, "percent_of_modes": [0, 2, 4, 8, 6, 7, 6, 6, 6, 5, 6, 9, 4, 6, 6, 6, 6, 4, 0], "percent_imaginary": "<0.1"}, "mean_frequency_cm-1": null, "zero_point_energy_meV_per_atom": null, "vibrational_entropy_J_per_K_mol_atoms": null, "isochoric_heat_capacity_J_per_K_mol_atoms": null}, "ground_state": {"method": "r²SCAN+U", "program": "our DFT code", "energy_above_hull_meV_per_atom": 109, "magnetic_order": "ferromagnetic"}, "notes_on_the_results": {"notes": ["There are imaginary modes at 1 of the 8 wavevectors that were calculated. The lowest calculated mode is 33i cm⁻¹ at Γ. It has 66% of its kinetic energy on O, 20% on V and 14% on Ga. O moves furthest. So the crystal would distort at 0 K, unless zero-point motion prevents it. Heat can make such a structure stable, which harmonic phonons can't show.", "The sums over the modes don't count as values, since they need every mode to be real. With every imaginary mode taken as a real one of the same size, the sums over the zone give a mean frequency of 389 cm⁻¹, a zero-point energy of 72.3 meV per atom, and at 298 K an entropy of 16.7 and a heat capacity of 18.3 J/(K·mol of atoms).", "The forces are those of its calculated ferromagnetic order at 0 K.", "The remaining notes are on the crystal's structure and ground state.", "The crystal lies 109 meV per atom above another structure of this formula, one from our own calculations in space group C2/c."]}, "run_times": {"this_property": ["Our DFT code, r²SCAN+U single point, 81 runs (spin-polarised): from 21 s (20 atoms, 128 k-points) to 3.3 min (40 atoms, 64 k-points) on 16 vCPUs, summing to 2.0 h.", "Our DFT code, PBEsol+U single point, 5 runs (20 atoms, spin-polarised): from 10 s (24 k-points, light settings) to 40 s (192 k-points) on 4 vCPUs (Intel Xeon), summing to 1.7 min.", "Our DFT code, PBEsol+U search for the lowest filling of the orbitals, 2 runs (20 atoms, 18 k-points, spin-polarised, light settings): 12 to 35 s each on 4 vCPUs (Intel Xeon).", "Our DFT code, PBEsol+U relaxation (20 atoms, 75 k-points, spin-polarised, 5 steps): 21 s on 16 vCPUs (Intel Xeon).", "Our DFT code, PBEsol+U single point with band energies, 2 runs (20 atoms, 192 k-points, spin-polarised): 11 s (bands at 20 k-points) and 19 s (bands at 91 k-points) on 16 vCPUs (Intel Xeon).", "Our DFT code, PBEsol+U DFPT permittivity and Born charges with their ground state (20 atoms, 120 k-points, further k-points of its own for the field's response, spin-polarised): 78 s on 16 vCPUs (Intel Xeon).", "phonopy, phonon spectrum and thermal properties from given force constants (20 atoms): 4 s on 4 vCPUs (AMD EPYC).", "phonopy, phonon density of states from given force constants (20 atoms): 2 s on 4 vCPUs (AMD EPYC).", "phonopy, phonon dispersion from given force constants (20 atoms): 2 s on 4 vCPUs (AMD EPYC).", "Together these used 33 vCPU-hours."]}}